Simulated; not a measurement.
{"formula": "AuSnAs", "space_group": "C2", "property": "Seebeck coefficient against doping and temperature", "of": {"carriers": "electrons"}, "method": {"name": "Boltzmann equation at a constant relaxation time, on r²SCAN's bands with spin–orbit coupling and without rVV10", "program": "The DFT code and BoltzTraP2 26.3.1", "known_error": "In our tests on six undoped semimetals at 300 K, it had the wrong sign in four, and missed the measured coefficients by 9 to 177 μV/K. In later tests with the DFT code on ScAs and WSi₂, whose bands overlap by over 1 eV, it had the right signs, and missed their small coefficients by up to 7 μV/K. In our tests on 18 doped crystals with gaps under 1 eV in r²SCAN, it missed 76 measured coefficients by 24 μV/K in the median, and nine in ten by under 100."}, "notes": ["BoltzTraP2 interpolated the bands from 605 k-points that symmetry leaves distinct, and misses further points near the edges by about 3 meV.", "Each mass is that of one parabolic band with as many electrons and the same conductivity or Seebeck coefficient. Those are of the electrons alone, and count the undoped crystal's own among them.", "The values without an axis are for grains of all orientations side by side. In so low a symmetry the axes are the conductivity's principal ones, which are found anew at each doping and temperature.", "While one sign of carrier conducts, the coefficient depends on how the relaxation time changes with energy, and not on its length. The second set of values has scattering in proportion to the density of states, which in doped crystals missed measurements by more, nearly always falling short, and sometimes had the wrong sign.", "Doping only moves the Fermi level in the static crystal's bands, which is crude at 10²¹ per cm³. Phonon drag and polarons are left out, and whether the crystal can be so doped or so heated isn't calculated."], "caution": "Some of these results are doubtful; see the notes after them.", "values": {"net_doping_per_cm3": [1e+18, 1e+19, 1e+20, 1e+21], "seebeck_coefficient_microvolt_per_K": {"300 K": [-90, -200, -123, -41], "600 K": [-51, -96, -188, -78], "900 K": [-34, -49, -151, -107]}, "seebeck_coefficient_with_scattering_by_density_of_states_microvolt_per_K": {"300 K": [13, -52, -39, -17], "600 K": [16, 3, -57, -36], "900 K": [15, 11, -29, -53]}, "seebeck_coefficient_by_axis_microvolt_per_K": {"best conducting": {"300 K": [-43, -189, -124, -45], "600 K": [2, -48, -187, -83], "900 K": [7, -9, -132, -112]}, "second": {"300 K": [-155, -229, -125, -32], "600 K": [-115, -152, -191, -67], "900 K": [-78, -92, -168, -97]}, "third": {"300 K": [-112, -165, -109, -54], "600 K": [-136, -151, -185, -92], "900 K": [-124, -133, -180, -118]}}, "conductivity_over_relaxation_time_1e18_per_ohm_m_s": {"300 K": [0.99, 1.7, 13, 82], "600 K": [4.5, 4.7, 12, 78], "900 K": [11, 11, 14, 73]}, "conductivity_over_relaxation_time_by_axis_1e18_per_ohm_m_s": {"best conducting": {"300 K": [1.6, 2.5, 18, 120], "600 K": [7.5, 7.6, 17, 120], "900 K": [18, 18, 22, 110]}, "second": {"300 K": [0.97, 1.9, 16, 92], "600 K": [4.5, 5.0, 14, 86], "900 K": [11, 11, 16, 80]}, "third": {"300 K": [0.43, 0.72, 4.2, 28], "600 K": [1.4, 1.5, 3.9, 28], "900 K": [3.1, 3.2, 4.7, 27]}}, "undoped_seebeck_coefficient_microvolt_per_K": {"300 K": -62, "600 K": -46, "900 K": -32}, "undoped_seebeck_coefficient_with_scattering_by_density_of_states_microvolt_per_K": {"300 K": 22, "600 K": 17, "900 K": 15}, "undoped_seebeck_coefficient_by_axis_microvolt_per_K": {"best conducting": {"300 K": -10, "600 K": 8, "900 K": 9}, "second": {"300 K": -130, "600 K": -110, "900 K": -76}, "third": {"300 K": -102, "600 K": -134, "900 K": -123}}, "undoped_conductivity_over_relaxation_time_1e18_per_ohm_m_s": {"300 K": 0.96, "600 K": 4.5, "900 K": 11}, "undoped_conductivity_over_relaxation_time_by_axis_1e18_per_ohm_m_s": {"best conducting": {"300 K": 1.6, "600 K": 7.5, "900 K": 18}, "second": {"300 K": 0.92, "600 K": 4.5, "900 K": 11}, "third": {"300 K": 0.41, "600 K": 1.4, "900 K": 3.1}}, "undoped_carriers_of_each_sign_per_cm3": {"300 K": 3.7e+18, "600 K": 2e+19, "900 K": 5.9e+19}, "fermi_level_above_the_conduction_band_bottom_eV": {"300 K": [-0.01, 0.02, 0.11, 0.29], "600 K": [-0.03, -0.01, 0.07, 0.28], "900 K": [-0.04, -0.03, 0.03, 0.26]}, "conductivity_mass_in_electron_masses": {"300 K": [0.2, 0.2, 0.22, 0.34], "600 K": [0.24, 0.24, 0.26, 0.36], "900 K": [0.29, 0.29, 0.3, 0.39]}, "seebeck_mass_in_electron_masses": {"300 K": [0.69, 0.74, 1.0, 1.4], "600 K": [1.0, 1.0, 1.1, 1.4], "900 K": [1.2, 1.2, 1.2, 1.3]}, "highest_power_factor_over_relaxation_time_1e10_W_per_m_K2_s": {"300 K": 21, "600 K": 58, "900 K": 89}, "doping_at_that_power_factor_per_cm3": {"300 K": 2e+20, "600 K": 4e+20, "900 K": 6e+20}, "seebeck_coefficient_at_that_power_factor_microvolt_per_K": {"300 K": -90, "600 K": -126, "900 K": -133}, "with_a_coefficient_of_at_least_100_microvolt_per_K": {"highest_power_factor_over_relaxation_time_1e10_W_per_m_K2_s": {"300 K": 21}, "doping_at_that_power_factor_per_cm3": {"300 K": 2e+20}, "seebeck_coefficient_at_that_power_factor_microvolt_per_K": {"300 K": -101}}, "gap_of_these_bands_eV": 0.01}, "structure": {"cell": {"a": 7.598, "b": 6.555, "c": 6.638, "beta": 117.62}, "sites": [["Au", "4c", 0.2458, 0, 0.2641], ["Sn", "4c", 0.2072, 0.3724, 0.087], ["As", "4c", 0.1818, 0.142, 0.5786]], "relaxed_in": "r²SCAN+rVV10", "starting_structure": "a calculated one, made by putting other elements into a structure from the Materials Project or the Crystallography Open Database and relaxing it with the learned potential PET-OMat"}, "ground_state": {"method": "r²SCAN+rVV10", "program": "dft", "energy_above_hull_meV_per_atom": 24, "magnetic_order": "none"}, "notes_on_the_results": {"notes": ["The undoped crystal's own electrons and holes change the coefficient by 10 μV/K or more up to 10¹⁹ per cm³ at 300 K, up to 10²⁰ at 600 K and up to 10²⁰ at 900 K, and the second set's often at heavier doping and lower temperature too. Those values hang on the gap, and on giving electrons and holes the same relaxation time. r²SCAN usually makes a gap too narrow. HSE06 gives these bands a gap of 0.14 eV.", "The bands have next to no gap or overlap, against a gap of 0.06 eV without spin–orbit coupling. A narrow gap or an overlap can change much with the method, and these results with it.", "Within 0.3 eV of their bottom, the conduction bands have minima at a point near k = (0.26, 0.62, −0.47) (4 valleys, in one spin–orbit branch), at a point near k = (0.32, 0.42, −0.53) (4 valleys, in one spin–orbit branch, 0.04 eV higher), at a point near k = (0.24, 0.62, −0.45) (4 valleys, in one spin–orbit branch, 0.05 eV higher), at a point near k = (0.32, 0.42, −0.53) (4 valleys, in one spin–orbit branch, 0.11 eV higher) and further off at other points. Here k is in the reciprocal axes of the conventional cell. Valleys with a barrier of under 15 meV between them count as one. Where the coupling parts the spins, a valley that is named for a point may lie beside it.", "If the real crystal has a gap, even HSE06 may leave it too narrow or closed, since the structure was relaxed without one, which can move the bonds that set it.", "The undoped values hang on the gap, and the coefficient above all on the assumption that electrons and holes have the same relaxation time. At 300, 600 and 900 K the two sets disagree even in its sign, so the bands alone don't settle it.", "The highest power factor is sought among the dopings of 10¹⁷ to 10²¹ per cm³ that give the coefficient the carriers' own sign, and leave the Fermi level within 0.5 eV of the gap. At 300 K its coefficient is under 100 μV/K in size, so the carriers' own conduction of heat would leave a poor thermoelectric.", "The remaining notes are on the crystal's structure and ground state.", "The crystal lies 24 meV per atom above another structure of this formula, one from our own calculations in space group P2_13.", "The ground state's bands, in r²SCAN+rVV10, touch or overlap only slightly, and that functional can close a real gap."]}, "run_times": {"this_property": ["r²SCAN single point, 2 runs (6 atoms): 9 s (60 k-points) and 18 s (240 k-points) on 4 vCPUs (AMD EPYC).", "r²SCAN single point with band energies (6 atoms, 144 k-points, bands at 238 k-points): 13 s on 16 vCPUs (AMD EPYC).", "r²SCAN single point with band energies, 3 runs (6 atoms, 144 k-points): from 16 s (bands at 34 k-points) to 23 s (bands at 83 k-points) on 4 vCPUs (AMD EPYC), summing to 57 s.", "r²SCAN+SOC single point with band energies, 3 runs (6 atoms, 147 k-points): from 22 s (bands at 72 k-points) to 49 s (bands at 270 k-points) on 16 vCPUs (AMD EPYC), summing to 2.0 min.", "BoltzTraP2, band interpolation and Boltzmann transport (6 atoms, 10 bands, 605 irreducible k-points): 9 s on 4 vCPUs (AMD EPYC).", "BoltzTraP2, band interpolation and search for valleys (6 atoms, 10 bands, 605 irreducible k-points): 6 s on 4 vCPUs (AMD EPYC).", "Together these used 42 vCPU-minutes."]}}